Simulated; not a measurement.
{"formula": "CdZnTe2", "space_group": "I-42d", "property": "dielectric response", "method": {"name": "r²SCAN perturbation theory for the field, and r²SCAN+rVV10 finite displacements for the vibrations, at 0 K", "program": "our DFT code", "known_error": "In our tests against measurements, in r²SCAN, electronic permittivities of main-group and closed-shell compounds were typically 4% too high (65 crystals), and static ones under 20 were 4% off (85, mostly measured at room temperature)."}, "notes": ["In our tests on crystals that have gaps under 1.5 eV and no Pb or Bi, the electronic permittivity was up to 40% off.", "The indices and the reflectance, at normal incidence, hold well below the gap and above the vibrations, and the polarisability is by Clausius and Mossotti's relation. A single permittivity is a mean over directions, and the single index and the reflectance follow from the mean electronic permittivity. The principal indices are listed lowest first, and the birefringence is their spread.", "Tensors have x along a and y in the plane of a and b, and a Born tensor is that of the atom at its site's listed position, with a row for each direction of the field.", "The listed frequencies are harmonic, at Γ and transverse, with each degenerate set given once. Stability away from Γ wasn't calculated.", "The static permittivity is for a cell that keeps its shape, so it leaves out any part from a piezoelectric strain.", "The values leave out spin–orbit coupling.", "The remaining notes are on the crystal's structure and ground state.", "Only estimates put some other structures of this formula higher, so one may still be lower. They rest partly on a stored DFT result in VASP's r²SCAN+rVV10, shifted by a fit to the scale of our DFT code's r²SCAN+rVV10, and partly on a structure that a learned potential relaxed, and DFT didn't.", "The gap in r²SCAN+rVV10 is typically 20 to 30% too narrow, by our tests.", "With spin–orbit coupling a gap in r²SCAN+rVV10 is usually too narrow, so it needn't be nearer the real one than the gap without."], "caution": "Some of these results are doubtful; see the notes after them.", "values": {"static_permittivity": 10.5, "electronic_permittivity": 7.71, "ionic_permittivity": 2.8, "refractive_index": 2.78, "principal_refractive_indices": [2.763, 2.783, 2.783], "birefringence": 0.02, "reflectance_below_the_gap": 0.221, "electronic_polarisability_Å3_per_formula_unit": 20.6, "static_permittivity_tensor": [[10.5, 0, 0], [0, 10.5, 0], [0, 0, 10.4]], "electronic_permittivity_tensor": [[7.74, 0, 0], [0, 7.74, 0], [0, 0, 7.63]], "born_charges_e": [{"site": "Cd", "mean": 2.18, "tensor": [[2.24, -0.04, 0], [0.04, 2.24, 0], [0, 0, 2.08]]}, {"site": "Zn", "mean": 2.06, "tensor": [[2.02, 0.03, 0], [-0.03, 2.02, 0], [0, 0, 2.13]]}, {"site": "Te", "mean": -2.12, "tensor": [[-2.12, 0, 0], [0, -2.14, 0.14], [0, 0.09, -2.1]]}], "infrared_active_frequencies_cm-1": [40, 55, 64, 135, 148, 150, 169, 174, 181], "permittivity_that_each_adds": [0.0, 0.03, 0.04, 0.4, 0.58, 0.37, 0.53, 0.53, 0.32], "other_optical_frequencies_cm-1": [54, 127, 128, 138, 148, 179], "highest_polar_longitudinal_frequency_cm-1": 197}, "structure": {"cell": {"a": 6.321, "c": 12.481}, "sites": [["Cd", "4a", 0, 0, 0], ["Zn", "4b", 0, 0, 0.5], ["Te", "8d", 0.2745, 0.25, 0.125]], "relaxed_in": "r²SCAN+rVV10", "starting_structure": "a calculated one from the Materials Project"}, "ground_state": {"method": "r²SCAN+rVV10", "program": "our DFT code", "energy_above_hull_meV_per_atom": 4, "magnetic_order": "none"}, "notes_on_the_results": {"notes": ["The least direct gap is only 1.45 eV in r²SCAN, whose gaps are usually too narrow, so the electronic permittivity and the figures that follow from it may be too large. In our tests r²SCAN's ε∞ was 7% above measurement in GaAs, but 29% in Cu₂O, whose band edge has d states.", "Of the 2.80 that the ions add to the mean permittivity, 0.58 comes from the vibration at 148 cm⁻¹ (kinetic energy 57% Te and 38% Cd), 0.53 from that at 169 cm⁻¹ (64% Zn and 34% Te) and 0.53 from that at 174 cm⁻¹ (57% Zn and 43% Te). The lowest vibration that adds 0.1 or more is at 135 cm⁻¹ (64% Cd, 19% Zn and 17% Te), and adds 0.40. The polar vibrations' mean frequency, weighted by what each adds and taken over inverse squares, is 157 cm⁻¹. That leaves out those under 135 cm⁻¹, which together add only 0.08.", "The lowest optical vibration's kinetic energy is 47% Cd and 43% Te, and the highest one's 54% Zn and 46% Te."]}, "run_times": {"this_property": ["Our DFT code, r²SCAN+rVV10 finite-difference Γ-point phonons with their ground state (8 atoms, 5×5×5 k-mesh): 5.6 min on 16 vCPUs (AMD EPYC).", "Our DFT code, r²SCAN DFPT permittivity and Born charges with their ground state (8 atoms, 5×5×5 k-mesh, 10×10×10 k-mesh for the field's response in a reduced basis): 6.0 min on 16 vCPUs (AMD EPYC).", "Together these used 3.1 vCPU-hours."]}}